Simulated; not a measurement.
{"formula": "FeAs4", "space_group": "C222_1", "property": "effective masses", "method": {"name": "r²SCAN without spin–orbit coupling or phonons, as the bare bands' conductivity masses, averaged over each edge's carriers at 300 K", "program": "The DFT code and BoltzTraP2 26.3.1", "known_error": "We have no test on the edges of a gap that may lie between d levels, whose masses depend strongly on the functional."}, "notes": ["A carrier's mass is the harmonic mean over directions.", "The distance to the next band is the least at one k-point, among the states within 0.1 eV of the edge.", "Coordinates of k are in the reciprocal axes of the conventional cell.", "The remaining notes are on the crystal's structure and ground state.", "r²SCAN puts the magnetic metals Cr, Fe and Co too low in energy beside many of their compounds, so one that has been made can seem unstable, most of all where that element is among its competing phases."], "caution": "Some of these results are doubtful; see the notes after them.", "structure": {"cell": {"a": 5.389, "b": 10.97, "c": 5.931}, "sites": [["Fe", "4b", 0, 0.1787, 0.25], ["As", "8c", 0.1815, 0.1881, 0.6242], ["As", "8c", 0.2189, 0.4772, 0.7022]], "relaxed_in": "r²SCAN", "starting_structure": "a calculated one from the Alexandria database"}, "values": {"electron_mass_mₑ": 1.1, "electron_masses_by_direction_mₑ": {"along a": 0.92, "along c": 1.1, "along b": 1.4}, "electron_density_of_states_mass_mₑ": 2.0, "effective_density_of_conduction_states_at_300_K_per_cm3": 7e+19, "conduction_bottom_at": "near k = (0, 1, 0.36)", "distance_to_the_next_conduction_band_eV": 0.07, "hole_mass_mₑ": 1.5, "hole_masses_by_direction_mₑ": {"along a": 0.91, "along c": 1.4, "along b": 4.1}, "hole_density_of_states_mass_mₑ": 2.9, "effective_density_of_valence_states_at_300_K_per_cm3": 1.2e+20, "valence_top_at": "near k = (0.44, 0.02, 0.01)", "distance_to_the_next_valence_band_eV": 0.27}, "ground_state": {"method": "r²SCAN", "program": "dft", "energy_above_hull_meV_per_atom": 30, "magnetic_order": "none"}, "notes_on_the_results": {"notes": ["HSE06 puts the conduction bottom near k = (0.52, 0, 0.37), so the electrons' masses may differ from these.", "HSE06 puts the valence top at zone-boundary point k = (0, 1, 0), so the holes' masses may differ from these.", "The gap of these bands, 0.57 eV, is well under HSE06's with spin–orbit coupling, 1.47, but HSE06 can overstate the gaps of such compounds, so either may be the nearer.", "The remaining notes are on the crystal's structure and ground state.", "Another structure of this formula, one built by analogy with a form of FeP₄, in space group C2/c, lies 13 meV per atom below the crystal.", "At its size, the gap in r²SCAN is typically 20 to 40% too narrow, by our tests, and can be under half the real one."]}, "run_times": {"this_property": ["r²SCAN single point with band energies, 3 runs (10 atoms, 144 k-points): from 14 s (bands at 2 k-points) to 24 s (bands at 66 k-points) on 4 vCPUs (AMD EPYC), summing to 61 s.", "r²SCAN single point with band energies, 4 runs (10 atoms, 144 k-points): from 19 s (bands at 248 k-points) to 30 s (bands at 320 k-points) on 16 vCPUs (AMD EPYC), summing to 97 s.", "BoltzTraP2, band interpolation and Boltzmann transport (10 atoms, 6 bands, 613 irreducible k-points): 24 s on 4 vCPUs (AMD EPYC).", "Together these used 32 vCPU-minutes."]}}